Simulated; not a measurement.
{"fragment": "cyclo[CCCH2CH2CCH(O)CH2CH2]", "formula": "C8H9O", "face": "Ir(211)", "about": "Part of a network of reactions for the thermal atomic layer deposition of Ir on itself. The slab was cut from the crystal at rev-vdW-DF2's lattice (a = 3.859 Å), and is 8.5 Å thick, with its lowest 50% of atoms held. It has (111) terraces three atoms wide, between (100) steps. In rev-vdW-DF2's tests of this slab with Cl, CO and an adatom, a finer k-mesh than the energies' moved an energy of adsorption by up to 0.008 eV (0.4%), a wider cell (where the site was the same) by 0.009 eV (0.5%), and more held layers by 0.02 eV (1.2%), where the percentages are of those energies' mean size.", "method": "Plane-wave PAW DFT. rev-vdW-DF2 made the structures and vibrations, from starts that learned potentials proposed, and r²SCAN+rVV10, optB88-vdW and RPBE are single points on those structures. optB88-vdW is close kin to rev-vdW-DF2, so their agreement shows little, and RPBE has no dispersion, so it binds large fragments too weakly. A star marks what is adsorbed. Each fragment is alone in its cell on a clean face, where a film that grows is crowded and rough. Energies are electronic, with no zero-point energy unless they say so. The slab is Ir72, with its lowest 36 atoms held, in a cell of 1.09 nm² by 25 Å, with a dipole correction. Its k-mesh is 2×2 shifted for structures and 3×3 shifted for energies, which are extrapolated from a Gaussian smearing of 0.2 eV. Each energy had a search for lower electronic states. rev-vdW-DF2's also tested for a magnet, and the other methods have spin only where it found one. Free molecules and solids were relaxed in rev-vdW-DF2 too, in cells and meshes of their own, and each method has one cutoff for them and the slab. Atoms count as bonded within 1.22 times the sum of their covalent radii plus 0.1 Å, and hollows of different stacking aren't told apart. Wavenumbers are with the slab held still, so by the reduced mass the stretch of a bond to one of its atoms is too low, by up to about half where that atom is much the lighter.", "search": "The learned potential PET-MAD relaxed 112 starts, which were made by docking it at random sites. It then tried 96 changes to the lowest. Another learned potential relaxed 144 more starts. DFT relaxed 5 of the proposed structures.", "known_errors": ["Against 9 binding energies of H, O and small molecules on Ru, Rh and Ir, derived from measurements, the mean absolute error was 0.33 eV (29% of the mean size) in rev-vdW-DF2, 0.49 (43%) in r²SCAN+rVV10, 0.33 (29%) in optB88-vdW and 0.29 (25%) in RPBE. In rev-vdW-DF2, all of them were too strong. RPBE's error is mostly that of NH₃ and two alkanes, which it binds too weakly or not at all. In rev-vdW-DF2, 7 differences between them of over 0.2 eV (0.61 on average) were 25% off, and 100% had the right sign. So rev-vdW-DF2 missed our pass mark (0.2 eV and 25%, with differences under 50% off and 85% right in sign). Trends between faces are barely tested. No measured case had a halogen, a precursor or a large ligand, or was on Mo or a compound.", "A random 75 early fragments were searched again, about three times as hard and from another seed. In rev-vdW-DF2 that found a state over 0.1 eV lower (3% of a mean formation energy) in 6 of them, by at most 0.8 eV. The larger ones among them had had about 50 to 65 starts on PET-MAD, where later ones have 112."], "first_starts_that_became_something_else_on_PET-MAD": {"cyclo[C(O)CH2CH2CCCH2CH2CH]*": 10, "cyclo[C(O)CCH2CH2CCCH2CH2]* + H*": 6, "cyclo[C(CHO)CH2CH2CCCH2CH2]*": 3, "cyclo[CCCH2CH2CH(O)CCHCH2]* + H*": 2, "others": 7}, "formation_energy_eV": {"reaction": "H2O(g) + 8 CH4(g) → cyclo[CCCH2CH2CCH(O)CH2CH2]* + 12.5 H2(g)", "rev-vdW-DF2": 6.64, "r²SCAN+rVV10": 7.24, "optB88-vdW": 6.81, "RPBE": 10.31, "range": "3.67 eV, 47% of their mean size (0.60 eV without RPBE)", "signs": "agree"}, "in_rev-vdW-DF2": {"bonded": "O to 1 Ir; C to 2 Ir (×3)", "bonds_to_the_slab_Å": {"O1–Ir(s)": [1.95], "C4–Ir(s)": [2.06, 2.22], "C11–Ir(s)": [2.1, 2.12], "C12–Ir(s)": [2.12, 2.14]}, "own_bonds_Å": {"O1–C2": 1.43, "C2–C4": 1.53, "C4–C5": 1.52, "C5–C8": 1.55, "C8–C11": 1.51, "C11–C12": 1.47, "C12–C13": 1.53, "C2–C16": 1.56, "C13–C16": 1.55}, "bader_charge_e": -0.84, "bader_charges_e": {"O1": -0.9, "C2": 0.49, "C4": -0.24, "C5": 0.02, "C8": 0.04, "C11": -0.21, "C12": -0.21, "C13": 0.04, "C16": 0.02}, "work_function_eV": {"clean": 5.53, "with_it": 4.72}, "d_band_centre_of_the_bonded_atoms_when_clean_eV": -2.05, "largest_move_of_a_slab_atom_Å": 0.16, "wavenumbers_cm-1": "129 156 193 235 244 297 312 337 361 386 403 442 493 524 555 577 607 635 762 801 815 836 890 909 947 975 989 1026 1057 1065 1124 1148 1162 1191 1202 1230 1234 1248 1268 1289 1316 1359 1394 1411 1433 2484 2659 2844 2898 2914 2928 2945 2954 2962", "poses_and_their_eV_above_it_on_the_structures_mesh": [["O to 1 Ir; C to 2 Ir (×3)", 0.0], ["O to 1 Ir; C to 2 Ir (×3)", 0.1], ["O to 1 Ir; C to 2 Ir (×3)", 0.18], ["O to 1 Ir; C to 1 Ir; C to 2 Ir (×2)", 0.53], ["O to 2 Ir; C to 2 Ir (×3); H to 1 Ir", 0.54]], "structure_Å": "O1 0.00 0.00 1.94; C2 -1.31 -0.52 2.20; H3 -1.56 -0.20 3.23; C4 -2.34 0.08 1.24; C5 -3.74 0.10 1.82; H6 -3.72 0.58 2.82; H7 -4.40 0.83 1.24; C8 -4.56 -1.21 1.89; H9 -5.62 -0.93 1.93; H10 -4.34 -1.74 2.83; C11 -4.33 -2.16 0.73; C12 -3.17 -3.07 0.76; C13 -2.29 -3.11 2.01; H14 -1.77 -4.09 2.01; H15 -2.95 -3.12 2.89; C16 -1.16 -2.08 2.20; H17 -0.62 -2.34 3.12; H18 -0.41 -2.28 1.38; Ir(s) 0.46 0.25 0.06; Ir(s) -2.03 -0.53 -0.70; Ir(s) -1.82 1.91 0.10; Ir(s) -4.50 -1.43 -1.25; Ir(s) -5.97 -3.25 -0.01; Ir(s) -2.38 -3.14 -1.20; Ir(s) -3.87 -4.95 0.01"}, "run_times": ["a search for a fragment's poses with the learned potential PET-MAD (90 atoms): 763 s on 16 vCPUs (AMD EPYC).", "relaxations with a learned potential, and not DFT (90 atoms): 22 s on one shared H100.", "rev-vdW-DF2 relaxation of a slab, 6 runs (72 to 90 atoms): 37 to 150 s each on 16 vCPUs (AMD EPYC, Intel Xeon).", "rev-vdW-DF2 single point on a slab, with a search for lower electronic states, 3 runs (72 to 90 atoms): 23 to 343 s each on 16 vCPUs (AMD EPYC).", "r²SCAN+rVV10 single point on a slab, with a search for lower electronic states, 2 runs (72 to 90 atoms): 120 to 452 s each on 16 vCPUs (AMD EPYC, Intel Xeon).", "optB88-vdW single point on a slab, with a search for lower electronic states, 2 runs (72 to 90 atoms): 48 to 89 s each on 16 vCPUs (AMD EPYC, Intel Xeon).", "RPBE single point on a slab, with a search for lower electronic states, 2 runs (72 to 90 atoms): 37 to 157 s each on 16 vCPUs (AMD EPYC, Intel Xeon).", "rev-vdW-DF2 force constants of an adsorbate by finite differences in the DFT code, 3 runs (90 atoms): 587 to 845 s each on 16 vCPUs (AMD EPYC, Intel Xeon)."]}